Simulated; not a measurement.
{"formula": "ScRhIn4Ga", "space_group": "P4/mmm", "property": "orbital make-up of the electronic states", "method": {"name": "r²SCAN, with Löwdin's projections of the states", "program": "our DFT code", "known_error": "In our tests on 61 crystals, our DFT code and VASP agreed within 0.05 eV on a centre and 1 point on a share nine times in ten, but another choice of orbitals often changes a share by 10 to 60% of itself, and typically moves a centre by 0.1 eV, or by 0.3 for an early metal's d and 0.7 for a metal's p."}, "notes": ["Our DFT code projects the states on free atoms' orbitals, made orthogonal by Löwdin's method, and our own script averages over energy, so counts and shares are approximate.", "A shell's centre is the mean energy of the middle 80% of its filled states, over all its element's atoms, and its marks are the means around their 10% and 90% points. Its count includes its share of the bonds, so a formally empty shell has one too.", "Energies are from the Fermi level, and states are counted down to −12 eV, or −17 for Sc 3d, In 5s, In 5p, Ga 4s and Ga 4p. A shell may have gaps between its marks, so its centre is a mean and needn't be a level. Weight in a distant band can pull a mark far out, and the centre too.", "Densities of states are of both spins, and are converged to about 5%, except beside narrow peaks and in dips. Those at the Fermi level are averaged over about 0.1 eV, so beside a steep edge they take in its tail.", "The rest of the states lies in shells that aren't named, such as most elements' outer s, or in no orbital, as between the atoms. Most metals' empty p shells aren't projected on, so their neighbours' counts and shares take in part of that weight.", "The d shell of Sc is wide enough to take in part of the neighbours' states, so its weight in the filled states and at the Fermi level can be too high.", "These states are calculated without spin–orbit coupling, which would split In 5p."], "values": {"filled_shells": {"Sc 3d": {"electrons_per_atom": 2.0, "centre_eV": -1.94, "lower_mark_eV": -5.6, "upper_mark_eV": -0.3}, "Rh 4d": {"electrons_per_atom": 8.5, "centre_eV": -2.67, "lower_mark_eV": -4.3, "upper_mark_eV": -1.3}, "In 5s": {"electrons_per_atom": 1.1, "centre_eV": -6.09, "lower_mark_eV": -9.0, "upper_mark_eV": -2.4}, "In 5p": {"electrons_per_atom": 2.0, "centre_eV": -3.66, "lower_mark_eV": -7.9, "upper_mark_eV": -0.8}, "Ga 4s": {"electrons_per_atom": 1.1, "centre_eV": -6.35, "lower_mark_eV": -9.4, "upper_mark_eV": -3.0}, "Ga 4p": {"electrons_per_atom": 2.2, "centre_eV": -3.38, "lower_mark_eV": -7.6, "upper_mark_eV": -0.9}}, "states_at_the_fermi_level_per_eV_per_atom": 0.33, "mean_states_per_eV_per_atom_in_ranges_from_the_fermi_level": {"−1.5 to 0 eV": 0.42, "−0.3 to 0 eV": 0.35, "0 to 0.3 eV": 0.31, "0 to 1.5 eV": 0.48}, "shares_at_the_fermi_level_percent": {"In 5p": 35, "Sc 3d": 26, "Rh 4d": 15, "In 5s": 9, "Ga 4p": 9, "Ga 4s": 2, "the rest": 4}, "states_at_the_fermi_level_per_eV_per_atom_of_its_element": {"Sc 3d": 0.61, "Rh 4d": 0.35, "In 5s": 0.053, "In 5p": 0.2, "Ga 4s": 0.045, "Ga 4p": 0.21}}, "structure": {"cell": {"a": 4.506, "c": 7.186}, "sites": [["Sc", "1a", 0, 0, 0], ["Rh", "1b", 0, 0, 0.5], ["In", "4i", 0, 0.5, 0.2895], ["Ga", "1c", 0.5, 0.5, 0]], "relaxed_in": "r²SCAN", "starting_structure": "a calculated one from the Open Quantum Materials Database"}, "ground_state": {"method": "r²SCAN", "program": "our DFT code", "energy_above_hull_meV_per_atom": 41, "magnetic_order": "none"}, "notes_on_the_results": {"notes": ["Within 1.5 eV of the Fermi level the density of states, per eV and atom and averaged over about 0.1 eV, is highest (0.81) at +1.40 eV. Within 1.5 eV of the Fermi level it is lowest (0.30) at +0.10 eV."]}, "run_times": {"this_property": ["Our DFT code, r²SCAN single point with density of states (7 atoms, 320 k-points, 2,025-point k-mesh for the density of states): 37 s on 4 vCPUs (AMD EPYC)."]}}